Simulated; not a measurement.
{"formula": "Sr4Pd5P5", "space_group": "Cmcm", "property": "surface energy and work function", "of": {"face": "(0 1 0)", "termination": "Pd, with P at 1.18 Å beneath it as cut"}, "method": {"name": "r²SCAN on a slab", "program": "dft", "known_error": "In our r²SCAN tests, work functions were 0.2 eV too low on average and up to 0.7 (37 faces of 16 crystals), and five elements' mean surface energies within 21% of measurement; compounds' are untested."}, "notes": ["The surface stress is rough: in our test on one face of a metal, it went from 0.8 to 1.9 N/m with the mesh and the thickness.", "The cut isn't flat, but goes round some atoms.", "The cut breaks 22.2 Sr–Pd (3.23 Å), 11.1 Sr–P (3.23 Å) and 5.5 Pd–P (2.44 Å) bonds per nm², for the two new faces together.", "The slab is bare and stoichiometric. A learned potential (PET-OMat) chose its cut and starting positions, from which r²SCAN relaxed it. A reconstruction may have been missed, and no other thickness was tried."], "caution": "Some of these results are doubtful; see the notes after them.", "structure": {"cell": {"a": 4.175, "b": 31.469, "c": 8.645}, "sites": [["Sr", "8f", 0, 0.1936, 0.0043], ["Sr", "8f", 0, 0.4208, -0.0006], ["Pd", "4a", 0, 0, 0], ["Pd", "4c", 0, 0.1183, 0.25], ["Pd", "4c", 0, 0.5, 0.25], ["Pd", "4c", 0, 0.7337, 0.25], ["Pd", "4c", 0, 0.8801, 0.25], ["P", "4c", 0, 0.0424, 0.25], ["P", "4c", 0, 0.2711, 0.25], ["P", "4c", 0, 0.3431, 0.25], ["P", "4c", 0, 0.6562, 0.25], ["P", "4c", 0, 0.9565, 0.25]], "relaxed_in": "r²SCAN", "starting_structure": "a measured one from the Crystallography Open Database", "slab": {"atoms": 28, "thickness_A": 15.7, "surface_cell": {"a": 4.17, "b": 8.64, "gamma": 90.0}}}, "values": {"surface_energy_J_per_m2": 0.95, "work_function_eV": 3.44, "tensile_surface_stress_averaged_over_directions_N_per_m": 0.3, "outer_atoms_move_out_from_slab_middle_A": {"Pd": -0.29}}, "ground_state": {"method": "r²SCAN", "program": "dft", "energy_above_hull_meV_per_atom": 0, "magnetic_order": "none"}, "notes_on_the_results": {"notes": ["The final run, on a finer mesh than the relaxation's, leaves forces of up to 0.10 eV/Å, so the moves are rough."]}, "run_times": {"this_property": ["The learned potential PET-OMat, first guess at the structure, which DFT may not use (28 atoms): 13 s on 4 vCPUs (Intel Xeon).", "The learned potential PET-OMat, screening and relaxations of candidate slabs, 4 runs: from 32 s (at most 112 atoms, 1 face) to 7.4 min (at most 112 atoms, 13 faces) on 16 vCPUs, summing to 11 min.", "r²SCAN relaxation in a fixed cell, 4 runs (cell with vacuum): from 35 s (28 atoms, 45 k-points, 4 steps) to 6.5 min (56 atoms, 27 k-points, 6 steps) on 16 vCPUs, summing to 15 min.", "r²SCAN single point, 7 runs: from 50 s (28 atoms, 91 k-points, cell with vacuum) to 5.6 min (112 atoms, 15 k-points, cell with vacuum) on 16 vCPUs (Intel Xeon), summing to 21 min.", "Together these used 12 vCPU-hours.", "These runs were for 4 cuts of its faces together."]}}